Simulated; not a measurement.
{"formula": "CuTa2Se6", "space_group": "C2/m", "property": "orbital make-up of the electronic states", "method": {"name": "r²SCAN+rVV10, with Löwdin's projections of the states", "program": "our DFT code", "known_error": "In our tests on 61 crystals, our DFT code and VASP agreed within 0.05 eV on a centre and 1 point on a share nine times in ten, but another choice of orbitals often changes a share by 10 to 60% of itself, and typically moves a centre by 0.1 eV, or by 0.3 for an early metal's d and 0.7 for a metal's p."}, "notes": ["Our DFT code projects the states on free atoms' orbitals, made orthogonal by Löwdin's method, and our own script averages over energy, so counts and shares are approximate.", "A shell's centre is the mean energy of the middle 80% of its filled states, over all its element's atoms, and its marks are the means around their 10% and 90% points. Its count includes its share of the bonds, so a formally empty shell has one too.", "Energies are from the Fermi level, and states are counted down to −12 eV, or −17 for Ta 5d and Se 4p. A shell may have gaps between its marks, so its centre is a mean and needn't be a level. Weight in a distant band can pull a mark far out, and the centre too.", "Densities of states are of both spins, and are converged to about 5%, except beside narrow peaks and in dips. Those at the Fermi level are averaged over about 0.1 eV, so beside a steep edge they take in its tail.", "The rest of the states lies in shells that aren't named, such as most elements' outer s, or in no orbital, as between the atoms. Most metals' empty p shells aren't projected on, so their neighbours' counts and shares take in part of that weight.", "These states are calculated without spin–orbit coupling, which would split Se 4p and Ta 5d."], "structure": {"cell": {"a": 12.67, "b": 3.39, "c": 10.573, "beta": 118.23}, "sites": [["Cu", "2a", 0, 0, 0], ["Ta", "4i", 0.3179, 0, 0.7097], ["Se", "4i", 0.0073, 0, 0.2295], ["Se", "4i", 0.2154, 0, 0.1267], ["Se", "4i", 0.3431, 0, 0.4652]], "relaxed_in": "r²SCAN+rVV10", "starting_structure": "a calculated one from the Alexandria database"}, "values": {"filled_shells": {"Cu 3d": {"electrons_per_atom": 9.5, "centre_eV": -3.55, "lower_mark_eV": -4.8, "upper_mark_eV": -2.5}, "Ta 5d": {"electrons_per_atom": 3.8, "centre_eV": null, "lower_mark_eV": null, "upper_mark_eV": -1.1}, "Se 4p": {"electrons_per_atom": 4.4, "centre_eV": -3.38, "lower_mark_eV": -5.7, "upper_mark_eV": -1.2}}, "states_at_the_fermi_level_per_eV_per_atom": 0.45, "mean_states_per_eV_per_atom_in_ranges_from_the_fermi_level": {"−1.5 to 0 eV": 0.36, "−0.3 to 0 eV": 0.38, "0 to 0.3 eV": 0.39, "0 to 1.5 eV": 0.34}, "shares_at_the_fermi_level_percent": {"Se 4p": 57, "Ta 5d": 24, "Cu 3d": 12, "the rest": 6}, "states_at_the_fermi_level_per_eV_per_atom_of_its_element": {"Cu 3d": 0.51, "Ta 5d": 0.48, "Se 4p": 0.39}}, "ground_state": {"method": "r²SCAN+rVV10", "program": "our DFT code", "energy_above_hull_meV_per_atom": 62, "magnetic_order": "none"}, "notes_on_the_results": {"notes": ["Part of Ta 5d lies far down, among the s bands, which pull its lower mark down to −9.7 eV, and can pull its centre too, which comes out at −3.52 eV, so neither is given as a value.", "Within 1.5 eV of the Fermi level the density of states, per eV and atom and averaged over about 0.1 eV, is highest (0.68) at the lower end of that range. Within 1.5 eV of the Fermi level it is lowest (0.11) at −0.40 eV."]}, "run_times": {"this_property": ["Our DFT code, r²SCAN+rVV10 single point with density of states (9 atoms, 11×11×11 k-mesh, 20×20×20 k-mesh for the density of states): 12 min on 16 vCPUs (AMD EPYC)."]}}